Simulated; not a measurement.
{"formula": "Na2(H2SeO3)(SeO4)·H2O", "space_group": "Cmc2_1", "property": "Pockels effect", "method": {"name": "r²SCAN perturbation theory for χ⁽²⁾, the Raman tensors, the Born charges and the vibrations at Γ, in a clamped cell at 0 K and at low optical frequency", "program": "The DFT code, with our own scripts for combining those by Veithen, Gonze and Ghosez's formula", "known_error": "In our tests of χ⁽²⁾, from which the electrons' part follows, on 17 crystals with gaps over 1.5 eV in r²SCAN, a main entry was typically 15% from the one measured with infrared light and at worst 3 times it, in NaNO₂, and small entries were far rougher."}, "notes": ["The electrons' response keeps r²SCAN's own gap, which is about 5.1 eV on its k-mesh, though a mesh can miss the band edges. The electrons' part of r doesn't rest on the vibrations, and is given for its own best directions.", "The groups that contain hydrogen are held in one orientation here. In a real crystal such groups often turn or are disordered, which can average their share of the effect away.", "The remaining notes are on the crystal's structure and ground state.", "The gap in r²SCAN is typically 20 to 30% too narrow, by our tests."], "structure": {"cell": {"a": 6.867, "b": 11.119, "c": 9.559}, "sites": [["Na", "8b", 0.2377, 0.1709, 0], ["H", "4a", 0, 0.1733, 0.244], ["H", "4a", 0, 0.3087, 0.2227], ["H", "8b", 0.231, 0.4173, 0.9798], ["Se", "4a", 0, 0.093, 0.6762], ["Se", "4a", 0, 0.4401, 0.8051], ["O", "4a", 0, 0.0988, 0.8466], ["O", "4a", 0, 0.2282, 0.6067], ["O", "4a", 0, 0.2332, 0.1709], ["O", "4a", 0, 0.4243, 0.3763], ["O", "8b", 0.1966, 0.0198, 0.6215], ["O", "8b", 0.1943, 0.3692, 0.8941]], "relaxed_in": "r²SCAN", "starting_structure": "a calculated one from the Materials Project"}, "values": {"largest_r_pm_per_V": null, "largest_n3r_pm_per_V": null, "largest_n3r_over_the_permittivity_along_the_field_pm_per_V": null, "largest_electrons_part_pm_per_V": 0.58, "refractive_indices_for_light_polarised": {"along a": 1.628, "along b": 1.595, "along c": 1.585}}, "ground_state": {"method": "r²SCAN", "program": "dft", "energy_above_hull_meV_per_atom": 0, "magnetic_order": "none"}, "notes_on_the_results": {"notes": ["No r is given. A vibration at Γ is imaginary, at 81i cm⁻¹, so in r²SCAN the crystal would distort, unless zero-point motion or heat holds it. The ions' response is given only at a minimum. That vibration's kinetic energy is 55% O, 28% H and 15% Na. Moving the atoms along the vibration at 81i cm⁻¹ would lower the space group to P2_1."]}, "run_times": {"this_property": ["r²SCAN DFPT Raman tensors and χ⁽²⁾ with their ground state (32 atoms, 18 k-points, further k-points of its own for the field's response): 45 s on 16 vCPUs (AMD EPYC).", "r²SCAN DFPT Γ-point phonons, permittivity and Born charges with their ground state (32 atoms, 24 k-points, further k-points of its own for the field's response): 57 s on 16 vCPUs (AMD EPYC).", "Together these used 27 vCPU-minutes."]}}